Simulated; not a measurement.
{"material": "amorphous Si₈₅Ti₁₅ oxide", "family": "silicate glasses and oxynitrides", "design": {"base": "Si", "second": "Ti", "second_percent": 15, "third": null, "third_percent": 0, "fourth": null, "fourth_percent": 0, "nitrogen": 0}, "nominal_atomic_percent": {"O": 66.67, "Si": 28.33, "Ti": 5.0}, "method": "One cell of this glass, which learned potentials quenched from the melt and DFT then relaxed. One cell's values scatter about the glass's. Springs kept the hot anions from pairing. So fast a quench leaves more disorder than a real glass has, and the composition may really crystallise or unmix. VASP then calculated the cells in r²SCAN+rVV10 at one k-point, without spin. A learned potential proposes how the ions follow a strain or a field, and directions in which it slides are pinned. That can leave one cell's modulus a fifth too high. The moduli are Voigt's averages, an upper bound. Neighbours are counted within 1.32 times the cation's usual distance to its three nearest anions, and their means are over the cations. The mean bond length averages each kind of bond's median. The formation energy is from the elements' crystals and molecules, with no correction. The electrons' responses are plain r²SCAN's. The spectrum is of independent electrons on a finer mesh, with the empty bands raised by HSE06's shift. Tauc's line is fitted where α is 30,000 to 100,000 per cm, and no gap is given where it ends well below the cells' lowest transitions. The index is at 633 nm, from ε∞ in a finite field, with that spectrum's dispersion.", "check_against_measurements": {"summary": "Against measurements on dense films and bulk glasses of oxides and oxynitrides, this method's mean error, and its root-mean-square error in a change, were: density 1% low and 5% (45 cases); Young's modulus 18% low and 21% (29 cases); index 1% high and 3% (34 cases); dielectric constant κ 3% low and 37% (76 cases); Tauc gap 13% low and 23% (31 cases, and 1 with no value). Over amorphous materials of all sorts, they were 1% high and 2% for 50 bond lengths, and 1% high and 13% for 53 coordination numbers. No formation energy or thermal conductivity was compared.", "properties": {"density": {"bar": "met", "least_change_taken_as_resolved": "12%"}, "Young's modulus": {"bar": "missed, with an error in a change of 21% (23% among films), against a bar of 11% and 64% for predicting no change", "least_change_taken_as_resolved": "26%"}, "refractive index": {"bar": "missed, with an error in a change of 4.1% among films, against a bar of 3.5% and 19% for predicting no change", "least_change_taken_as_resolved": "7%"}, "dielectric constant κ": {"bar": "missed, with an error in a change of 37% (45% among films), against a bar of 15% and 90% for predicting no change", "least_change_taken_as_resolved": "57%"}, "Tauc gap": {"bar": "missed, with an error in a change of 23%, against a bar of 9% and 39% for predicting no change", "least_change_taken_as_resolved": "26%"}, "mean bond length": {"bar": "missed, with an error in a change of 2.7% among films, against a bar of 2% and 22% for predicting no change", "least_change_taken_as_resolved": "4%"}, "mean coordination number": {"bar": "missed, with an error in a change of 13% (15% among films), against a bar of 10% and 69% for predicting no change", "least_change_taken_as_resolved": "17%"}}}, "atoms_in_the_cell": {"O": 66, "Si": 28, "Ti": 5}, "density_g_per_cm3": 2.406, "youngs_modulus_gpa": 58.225, "mean_coordination": 4.03, "mean_bond_length_angstrom": 1.651, "formation_energy_ev_per_atom": -2.996, "static_dielectric_constant": 4.525, "refractive_index": 1.558, "tauc_gap_ev": 5.602, "bulk_modulus_gpa": 36.456, "shear_modulus_gpa": 23.595, "electronic_dielectric_constant": 2.386, "hse06_gap_between_levels_at_gamma_ev": 5.748, "failures": [], "structure_from_the_learned_potential": {"cubic_cell_side_angstrom": 11.319, "positions_angstrom": {"O": [[9.023, 2.85, 4.717], [2.166, 5.427, 5.207], [8.689, 6.375, 7.282], [2.717, 4.458, 2.811], [5.015, 1.238, 10.818], [10.437, 0.116, 8.425], [8.498, 8.109, 0.45], [8.507, 8.359, 3.2], [5.241, 5.789, 10.122], [1.413, 9.867, 7.156], [10.551, 9.106, 9.086], [10.487, 1.24, 0.582], [2.646, 5.413, 7.718], [6.976, 7.612, 8.879], [6.308, 9.928, 1.311], [9.112, 10.658, 1.685], [7.308, 0.869, 6.321], [10.14, 7.482, 5.54], [8.143, 9.809, 8.079], [1.664, 1.054, 7.638], [7.334, 3.237, 2.795], [3.74, 8.757, 5.331], [3.614, 3.421, 0.472], [3.225, 6.038, 0.328], [6.234, 3.099, 7.039], [1.735, 10.056, 10.109], [5.282, 7.66, 0.642], [7.355, 4.956, 9.101], [1.565, 2.354, 1.359], [4.615, 8.877, 2.914], [0.794, 3.681, 8.294], [7.011, 0.753, 3.642], [3.538, 9.623, 0.669], [7.146, 1.412, 8.877], [11.226, 2.392, 6.201], [1.159, 4.877, 0.849], [9.059, 5.163, 3.299], [2.516, 3.134, 6.401], [4.589, 4.764, 5.958], [3.757, 10.995, 6.667], [5.78, 10.401, 5.093], [6.124, 3.523, 11.138], [3.539, 7.978, 9.998], [6.171, 10.113, 9.717], [9.232, 6.582, 9.818], [8.854, 2.778, 7.328], [0.459, 0.562, 2.797], [7.077, 4.626, 5.018], [0.487, 5.837, 3.29], [8.875, 10.814, 10.41], [8.419, 10.235, 5.107], [10.145, 4.753, 5.932], [1.174, 5.867, 9.831], [10.702, 3.13, 2.379], [5.233, 2.007, 1.959], [2.753, 7.15, 3.385], [0.09, 6.223, 7.553], [10.101, 5.997, 0.89], [1.609, 0.219, 5.112], [5.427, 2.658, 4.524], [2.175, 9.75, 3.351], [1.433, 7.826, 0.243], [5.571, 9.137, 7.333], [11.043, 9.805, 4.159], [7.702, 1.191, 0.377], [7.519, 5.665, 0.286]], "Si": [[0.116, 1.795, 1.809], [6.236, 2.115, 3.206], [1.196, 2.563, 7.164], [4.982, 2.557, 0.451], [3.278, 8.631, 3.768], [2.524, 8.92, 10.914], [4.376, 6.877, 10.88], [2.059, 5.717, 3.642], [5.825, 3.784, 5.637], [6.555, 4.931, 10.521], [8.854, 6.581, 0.07], [1.648, 6.216, 11.311], [6.684, 9.166, 8.509], [9.108, 0.401, 0.462], [9.406, 10.285, 8.963], [10.13, 6.238, 6.56], [0.984, 10.752, 3.827], [8.049, 6.391, 8.73], [2.326, 3.781, 1.375], [8.155, 4.011, 3.95], [2.162, 11.192, 6.581], [9.82, 3.179, 6.089], [7.156, 11.24, 5.037], [7.403, 2.044, 7.416], [4.72, 9.793, 6.128], [3.032, 4.678, 6.325], [1.147, 5.296, 8.347], [4.925, 9.084, 1.351]], "Ti": [[10.567, 4.969, 2.317], [9.546, 8.921, 4.576], [0.572, 10.279, 8.701], [6.599, 0.496, 10.336], [8.001, 9.244, 1.717]]}}, "structure_relaxed_by_dft": {"cubic_cell_side_angstrom": 11.284, "positions_angstrom": {"O": [[9.004, 2.839, 4.675], [2.117, 5.39, 5.211], [8.636, 6.34, 7.219], [2.687, 4.436, 2.819], [4.971, 1.237, 10.752], [10.388, 0.106, 8.379], [8.474, 8.121, 0.368], [8.53, 8.261, 3.14], [5.205, 5.747, 10.134], [1.413, 9.816, 7.152], [10.531, 9.072, 9.065], [10.45, 1.247, 0.573], [2.637, 5.405, 7.715], [6.935, 7.56, 8.865], [6.311, 9.922, 1.322], [9.107, 10.611, 1.69], [7.333, 0.868, 6.286], [10.137, 7.467, 5.52], [8.11, 9.75, 8.056], [1.635, 1.038, 7.642], [7.304, 3.217, 2.755], [3.712, 8.74, 5.33], [3.613, 3.447, 0.461], [3.195, 6.055, 0.385], [6.2, 3.074, 7.016], [1.732, 10.064, 10.101], [5.286, 7.653, 0.647], [7.312, 4.915, 9.061], [1.567, 2.349, 1.31], [4.622, 8.839, 2.921], [0.778, 3.677, 8.295], [7.002, 0.733, 3.609], [3.546, 9.624, 0.684], [7.146, 1.392, 8.848], [11.199, 2.375, 6.179], [1.136, 4.875, 0.865], [9.02, 5.159, 3.249], [2.515, 3.114, 6.415], [4.567, 4.751, 5.924], [3.745, 10.978, 6.68], [5.751, 10.387, 5.093], [6.13, 3.495, 11.129], [3.515, 7.96, 9.992], [6.156, 10.058, 9.726], [9.216, 6.535, 9.74], [8.832, 2.798, 7.3], [0.48, 0.573, 2.777], [7.057, 4.602, 4.989], [0.465, 5.856, 3.283], [8.859, 10.769, 10.384], [8.382, 10.16, 5.061], [10.145, 4.742, 5.886], [1.173, 5.875, 9.827], [10.689, 3.143, 2.375], [5.19, 1.971, 1.943], [2.759, 7.116, 3.388], [0.07, 6.217, 7.558], [10.112, 6.044, 0.859], [1.599, 0.208, 5.105], [5.41, 2.633, 4.499], [2.179, 9.72, 3.32], [1.411, 7.845, 0.283], [5.541, 9.106, 7.328], [11.011, 9.777, 4.126], [7.659, 1.163, 0.388], [7.526, 5.654, 0.272]], "Si": [[0.121, 1.804, 1.791], [6.214, 2.089, 3.176], [1.184, 2.555, 7.167], [4.956, 2.544, 0.441], [3.274, 8.6, 3.763], [2.515, 8.922, 10.909], [4.357, 6.86, 10.876], [2.032, 5.701, 3.648], [5.802, 3.765, 5.61], [6.54, 4.903, 10.498], [8.849, 6.584, 0.031], [1.618, 6.233, 0.029], [6.652, 9.116, 8.504], [9.078, 0.391, 0.465], [9.37, 10.24, 8.934], [10.099, 6.218, 6.534], [0.992, 10.722, 3.803], [8.008, 6.345, 8.675], [2.316, 3.781, 1.366], [8.13, 3.997, 3.906], [2.148, 11.154, 6.578], [9.798, 3.171, 6.049], [7.143, 11.199, 5.012], [7.392, 2.041, 7.39], [4.696, 9.771, 6.127], [3.016, 4.664, 6.321], [1.136, 5.296, 8.346], [4.93, 9.075, 1.362]], "Ti": [[10.539, 4.982, 2.285], [9.526, 8.868, 4.525], [0.574, 10.256, 8.685], [6.562, 0.494, 10.303], [7.997, 9.199, 1.699]]}}, "run_times": ["melt and quench on the learned potential PET-MAD-S 1.6 (with VASP's single points, to correct its pressure), 6 runs (99 atoms): 6,055 to 6,686 s each on 4 vCPUs (AMD EPYC).", "r²SCAN+rVV10 relaxation in VASP, 6 runs (99 atoms): 630 to 1,566 s each on 16 vCPUs (AMD EPYC).", "r²SCAN response to a field in VASP, 4 runs (99 atoms): 742 to 2,095 s each on 16 vCPUs (AMD EPYC, Intel Xeon).", "r²SCAN+rVV10 force constants in VASP, 4 runs (99 atoms): 729 to 993 s each on 16 vCPUs (AMD EPYC).", "r²SCAN+rVV10 elastic constants in VASP, 6 runs (99 atoms): 764 to 1,370 s each on 16 vCPUs (AMD EPYC, Intel Xeon).", "HSE06 levels in VASP, 4 runs (99 atoms): 142 to 205 s each on 16 vCPUs (AMD EPYC, Intel Xeon).", "r²SCAN optical spectrum in VASP, 4 runs (99 atoms): 372 to 1,144 s each on 16 vCPUs (AMD EPYC, Intel Xeon).", "r²SCAN response to a field in VASP (again, by damped steps, as the Born charges had missed their sum rule), 2 runs (99 atoms): 1,300 to 2,540 s each on 16 vCPUs (AMD EPYC, Intel Xeon)."]}